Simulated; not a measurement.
{"formula": "Er2CdS4", "space_group": "Fd-3m", "property": "infrared spectrum", "method": {"name": "r²SCAN, from the harmonic vibrations at Γ and the Born charges", "program": "our DFT code", "known_error": "In our tests of r²SCAN on 200 measured infrared and Raman lines of 41 crystals, half of the frequencies were within 1.6% and nine in ten within 7%, soft ones worst, but no intensity was compared with a measurement; none of those tests used our PAW files with 4f in the core."}, "notes": ["By symmetry, the optical modes are A1g + Eg + 3T2g, seen in Raman spectra alone; 4T1u, seen in infrared spectra alone; and 2A2u + 2Eu + T1g + 2T2u, seen in neither.", "Only a few kinds of bond are examined in naming a mode's motion, so it may also stretch others.", "The lines are at their harmonic, transverse frequencies. Stability away from Γ wasn't calculated. Intensities are areas, averaged over directions and for a mole of the formula as it's written. A relative one has the largest as 100, and is null where symmetry forbids the line. Only the main shares of the kinetic energy are given.", "The remaining notes are on the crystal's structure and ground state.", "Er is calculated as trivalent, with its 4f electrons held in the core, so their moment and levels are left out. Its PAW file is pslibrary's, regenerated with an added f projector that was set by agreement with VASP.", "The gap in r²SCAN is typically 20 to 30% too narrow, by our tests."], "caution": "The crystal's structure or ground state is in some doubt; see the notes after the results.", "values": {"infrared_active_lines": 4, "strongest_line_cm-1": 188, "its_intensity_km_per_mol": 1950, "total_intensity_km_per_mol": 2966, "highest_polar_longitudinal_frequency_cm-1": 325, "lines": [{"frequency_cm-1": 49, "symmetry": "T2u", "relative_intensity": null, "raman_active": false, "kinetic_energy": "Er 86%"}, {"frequency_cm-1": 73, "symmetry": "T1u", "relative_intensity": 1, "raman_active": false, "kinetic_energy": "Cd 46%, Er 43%"}, {"frequency_cm-1": 86, "symmetry": "Eu", "relative_intensity": null, "raman_active": false, "kinetic_energy": "Er 95%"}, {"frequency_cm-1": 94, "symmetry": "T2g", "relative_intensity": null, "raman_active": true, "kinetic_energy": "Cd 95%"}, {"frequency_cm-1": 151, "symmetry": "T1u", "relative_intensity": 9, "raman_active": false, "kinetic_energy": "Er 65%, Cd 31%"}, {"frequency_cm-1": 168, "symmetry": "A2u", "relative_intensity": null, "raman_active": false, "kinetic_energy": "Er 96%"}, {"frequency_cm-1": 188, "symmetry": "T1u", "relative_intensity": 100, "raman_active": false, "kinetic_energy": "S 75%, Er 25%", "motion": "stretches Er–S"}, {"frequency_cm-1": 204, "symmetry": "T2u", "relative_intensity": null, "raman_active": false, "kinetic_energy": "S 86%", "motion": "stretches Er–S"}, {"frequency_cm-1": 207, "symmetry": "T1g", "relative_intensity": null, "raman_active": false, "kinetic_energy": "S 100%", "motion": "stretches Er–S"}, {"frequency_cm-1": 213, "symmetry": "Eg", "relative_intensity": null, "raman_active": true, "kinetic_energy": "S 100%", "motion": "stretches Er–S"}, {"frequency_cm-1": 239, "symmetry": "Eu", "relative_intensity": null, "raman_active": false, "kinetic_energy": "S 95%", "motion": "stretches Er–S"}, {"frequency_cm-1": 250, "symmetry": "T2g", "relative_intensity": null, "raman_active": true, "kinetic_energy": "S 98%", "motion": "stretches Er–S"}, {"frequency_cm-1": 274, "symmetry": "T1u", "relative_intensity": 42, "raman_active": false, "kinetic_energy": "S 89%", "motion": "stretches Er–S and Cd–S"}, {"frequency_cm-1": 296, "symmetry": "T2g", "relative_intensity": null, "raman_active": true, "kinetic_energy": "S 97%", "motion": "stretches Er–S and Cd–S"}, {"frequency_cm-1": 324, "symmetry": "A2u", "relative_intensity": null, "raman_active": false, "kinetic_energy": "S 96%", "motion": "stretches Er–S and Cd–S"}, {"frequency_cm-1": 343, "symmetry": "A1g", "relative_intensity": null, "raman_active": true, "kinetic_energy": "S 100%", "motion": "stretches Cd–S and Er–S"}]}, "structure": {"origin_choice": 2, "cell": {"a": 11.155}, "sites": [["Er", "16c", 0, 0, 0], ["Cd", "8b", 0.375, 0.375, 0.375], ["S", "32e", 0.2425, 0.2425, 0.2425]], "relaxed_in": "r²SCAN", "starting_structure": "a measured one from the Crystallography Open Database"}, "ground_state": {"method": "r²SCAN", "program": "our DFT code", "energy_above_hull_meV_per_atom": 0, "magnetic_order_without_4f_moments": "none"}, "notes_on_the_results": {"notes": ["The Born charges, as means over directions and each element's atoms, are 3.70 for Er, 2.59 for Cd and −2.50 for S. A flat surface's strongest phonon polariton, at which the permittivity is −1, lies at 315 cm⁻¹, and most of its motion is that of lines of higher frequency than the one at 188 cm⁻¹.", "The remaining notes are on the crystal's structure and ground state.", "Learned potentials relaxed some other structures of this formula and put them higher, and DFT didn't calculate them, so one may still be lower."]}, "run_times": {"this_property": ["Our DFT code, r²SCAN DFPT Γ-point phonons, permittivity and Born charges with their ground state (14 atoms, 4×4×4 k-mesh, 6×6×6 k-mesh for the field's response in a reduced basis): 9.8 min on 16 vCPUs (Intel Xeon)."]}}